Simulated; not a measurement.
{"formula": "SrCa2PuTe4", "space_group": "P2/m", "property": "band gap", "method": {"name": "HSE06, without phonons or spin–orbit coupling", "program": "dft"}, "notes": ["HSE06 exaggerates a metal's splitting of the spins, and can make a half-metal of one that really has no such gap, or no moments.", "The calculation keeps the crystal's symmetry, so it could miss a gap that needs orbitals or charges to order, or atoms to pair.", "The remaining notes are on the crystal's structure and ground state.", "A partly filled 5f shell has several states in r²SCAN, and a calculation can end in one that is up to 0.1 eV per atom above the lowest, with another gap and another ranking of the magnetic orders. In our tests, r²SCAN's volumes for metals with moments on plutonium ran from 6% too small to 10% too large.", "The ground state's moments on plutonium are the spins alone, without the orbital moments that spin–orbit coupling brings. The real moments on plutonium, and their order, may be quite different, and in many such metals they vanish.", "DFT can miss strong correlation in the 5f bands of plutonium, so the real states at the Fermi level may be quite different.", "r²SCAN+rVV10 can give a metal moments that are too large, or that the real one lacks, and can choose the wrong order."], "caution": "Some of these results are doubtful; see the notes after them.", "structure": {"cell": {"a": 7.883, "b": 4.527, "c": 7.898, "beta": 109.44}, "sites": [["Sr", "1a", 0, 0, 0], ["Ca", "1e", 0.5, 0.5, 0], ["Ca", "1g", 0.5, 0, 0.5], ["Pu", "1f", 0, 0.5, 0.5], ["Te", "2m", 0.2559, 0, 0.7475], ["Te", "2n", 0.2603, 0.5, 0.2573]], "relaxed_in": "r²SCAN+rVV10", "starting_structure": "a calculated one from the Alexandria database"}, "values": {"band_gap_eV": 0.0, "gap_of_one_spin_eV": 2.26}, "ground_state": {"method": "r²SCAN+rVV10", "program": "dft", "energy_above_hull_meV_per_atom": 32, "band_gap_eV": 0.0, "band_gap_with_spin_orbit_eV": 0.0, "magnetic_order": "ferromagnetic", "kind_of_order_is_decided_in_this_method": false}, "notes_on_the_results": {"notes": ["The bands touch, cross or nearly do, so any gap is under 0.05 eV.", "The band edges aren't followed once the gap has closed, so how far the bands overlap or have crossed is unknown.", "It is a half-metal in HSE06: the minority spin has a gap of 2.26 eV, with the Fermi level about 1.9 eV above the gap's lower edge.", "HSE06's state is the lower of two that were found with the d or f orbitals filled differently, by 2 meV per atom.", "In r²SCAN+rVV10 it isn't a half-metal.", "The remaining notes are on the crystal's structure and ground state.", "The magnetic order is undecided, since the lowest states are too close to rank with confidence.", "Spin–orbit coupling takes the ground state's density of states at the Fermi level from 0.26 to 0.48 per eV per atom."], "on_the_method": {"known_error": "In our tests HSE06 and r²SCAN disagreed on which magnets are half-metals, as on Co₂MnSi and Co₂FeSi, and we have no test of one spin's gap against measurement."}}, "run_times": {"this_property": ["HSE06 single point with band energies, 3 runs (8 atoms, 54 k-points, spin-polarised): from 8.7 min to 11 min (both of those: bands at 10 k-points) on 16 vCPUs, summing to 30 min.", "PBEsol+U single point, 2 runs (8 atoms, 12 k-points, spin-polarised): 5 to 44 s each on 4 vCPUs (AMD EPYC).", "PBEsol+U search for the lowest filling of the orbitals (8 atoms, 12 k-points, spin-polarised, light settings): 27 s on 4 vCPUs (AMD EPYC).", "Together these used 8.0 vCPU-hours."]}}